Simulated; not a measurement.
{"series": "a molecule that takes the H off one passivated site (at H114, a dangling bond on Ge, backed by two Ge and one O) in a stack of Al₂O₃ on Ge(001), by the molecule", "what_changes": "the molecule", "about": "These values are gathered from the members' own records, and the series may have further members that aren't given here. A pair of members is compared in the methods that have both. The methods disagree on it if two put it in opposite orders, each by more than any stated margin, and it's otherwise too close to tell if one is within that margin. Signs are counted likewise. A percentage is null where the mean size is within the margin. Agreement between methods doesn't show that they're right.", "quantities": [{"quantity": "the barrier from the start, in eV", "methods_and_checks": [{"for": ["HF"], "about": "Plane-wave PAW DFT, with waves that fade out about a cutoff of 510 eV and end at 561, the one k-point (¼, ¼, ¼) and 0.01 eV of Gaussian smearing. A learned potential proposed each route, and r²SCAN and HSE06 each relaxed its ends and its elastic band, unless a member's note says otherwise. The other hybrids are single points on HSE06's path, and the other functionals on r²SCAN's. Each member has its own lowest route, so the partner atoms can differ, as well as what the series changes. A route has a start and an end. Each is this route's own local minimum, with the reactants or the products side by side, and their lowest form can lie well under it. A site alone was relaxed once from the clean stack's structure, with no search for lower forms. Against 10 measured activation energies of H₂'s reaction with dangling bonds and of the H's loss, with zero-point terms, HSE06 was 0.35 eV off on average (16% of their size). That missed our marks, but beat predicting no change between like cases. The others' mean misses were: HISS 0.36 eV (17%), r²SCAN 0.39 eV (18%). At the Si and Ge of a channel, its barriers counted from H₂ in the gas were on average 0.33 eV too low (21%), and its energies to free an H atom 0.48 eV too high (18%). Some of the measured barriers count from H₂ dissolved in the oxide, which could move that first error by 0.1 eV (6%) either way. Those are all in Si, SiGe, SiC or SiO₂, and no other material's, passivant's or step's energy was checked. "}, {"for": ["H₂", "H₂O"], "about": "Plane-wave PAW DFT, with waves that fade out about a cutoff of 510 eV and end at 561, the one k-point (¼, ¼, ¼) and 0.01 eV of Gaussian smearing. A learned potential proposed each route, and r²SCAN and HSE06 each relaxed its ends and its elastic band, unless a member's note says otherwise. The other hybrids are single points on HSE06's path, and the other functionals on r²SCAN's. Each member has its own lowest route, so the partner atoms can differ, as well as what the series changes. A route has a start and an end. Each is this route's own local minimum, with the reactants or the products side by side, and their lowest form can lie well under it. Against 10 measured activation energies of H₂'s reaction with dangling bonds and of the H's loss, with zero-point terms, HSE06 was 0.35 eV off on average (16% of their size). That missed our marks, but beat predicting no change between like cases. The others' mean misses were: HISS 0.36 eV (17%), r²SCAN 0.39 eV (18%). At the Si and Ge of a channel, its barriers counted from H₂ in the gas were on average 0.33 eV too low (21%), and its energies to free an H atom 0.48 eV too high (18%). Some of the measured barriers count from H₂ dissolved in the oxide, which could move that first error by 0.1 eV (6%) either way. Those are all in Si, SiGe, SiC or SiO₂, and no other material's, passivant's or step's energy was checked. "}], "members": [{"member": "HF", "note": "In r²SCAN another route's start, with the reactants placed otherwise, lies 0.12 eV under this one's, so the barrier from there is that much higher. In r²SCAN another route's end, with the products placed otherwise, lies 0.56 eV under this one's, so the barrier from there is that much higher.", "HSE06": 1.39, "HISS": 1.53, "r²SCAN": 1.28, "r²SCAN+rVV10": 1.28, "RPBE": 1.18}, {"member": "H₂", "note": "In HSE06 the path passes a well of at least 0.67 eV, so it is more than one step, and only one of its tops was climbed. In r²SCAN the path passes a well of at least 0.85 eV, so it is more than one step, and only one of its tops was climbed.", "HSE06": 1.79, "HISS": 2.06, "r²SCAN": 1.68, "r²SCAN+rVV10": 1.67, "RPBE": 1.55}, {"member": "H₂O", "note": "The two paths differ in whether O166–Al183 changes, so some of the functionals' spread may come from that.", "HSE06": 1.76, "HISS": 1.94, "r²SCAN": 1.67, "r²SCAN+rVV10": 1.67, "RPBE": 1.63}], "agreement": {"margin": 0.05, "all methods": {"on_each_member's_sign": {"agree": 3, "disagree": 0}, "on_each_pair's_order": {"agree": 2, "disagree": 1}}, "HISS against HSE06": {"on_each_member's_sign": {"agree": 3, "disagree": 0}, "on_each_pair's_order": {"agree": 2, "disagree": 0, "too_close_to_tell": 1}, "mean_difference": 0.197, "mean_absolute_difference_as_percent_of_the_mean_size": 11.9, "mean_absolute_difference_in_changes_between_members_as_percent_of_their_mean_size": 32.5}, "r²SCAN against HSE06": {"on_each_member's_sign": {"agree": 3, "disagree": 0}, "on_each_pair's_order": {"agree": 2, "disagree": 0, "too_close_to_tell": 1}, "mean_difference": -0.103, "mean_absolute_difference_as_percent_of_the_mean_size": 6.3, "mean_absolute_difference_in_changes_between_members_as_percent_of_their_mean_size": 5.0}, "r²SCAN+rVV10 against HSE06": {"on_each_member's_sign": {"agree": 3, "disagree": 0}, "on_each_pair's_order": {"agree": 2, "disagree": 0, "too_close_to_tell": 1}, "mean_difference": -0.107, "mean_absolute_difference_as_percent_of_the_mean_size": 6.5, "mean_absolute_difference_in_changes_between_members_as_percent_of_their_mean_size": 7.5}, "RPBE against HSE06": {"on_each_member's_sign": {"agree": 3, "disagree": 0}, "on_each_pair's_order": {"agree": 2, "disagree": 0, "too_close_to_tell": 1}, "mean_difference": -0.193, "mean_absolute_difference_as_percent_of_the_mean_size": 11.7, "mean_absolute_difference_in_changes_between_members_as_percent_of_their_mean_size": 27.5}}}, {"quantity": "the reverse barrier, in eV", "methods_and_checks": [{"for": ["HF"], "about": "Plane-wave PAW DFT, with waves that fade out about a cutoff of 510 eV and end at 561, the one k-point (¼, ¼, ¼) and 0.01 eV of Gaussian smearing. A learned potential proposed each route, and r²SCAN and HSE06 each relaxed its ends and its elastic band, unless a member's note says otherwise. The other hybrids are single points on HSE06's path, and the other functionals on r²SCAN's. Each member has its own lowest route, so the partner atoms can differ, as well as what the series changes. A route has a start and an end. Each is this route's own local minimum, with the reactants or the products side by side, and their lowest form can lie well under it. A site alone was relaxed once from the clean stack's structure, with no search for lower forms. Against 10 measured activation energies of H₂'s reaction with dangling bonds and of the H's loss, with zero-point terms, HSE06 was 0.35 eV off on average (16% of their size). That missed our marks, but beat predicting no change between like cases. The others' mean misses were: HISS 0.36 eV (17%), r²SCAN 0.39 eV (18%). At the Si and Ge of a channel, its barriers counted from H₂ in the gas were on average 0.33 eV too low (21%), and its energies to free an H atom 0.48 eV too high (18%). Some of the measured barriers count from H₂ dissolved in the oxide, which could move that first error by 0.1 eV (6%) either way. Those are all in Si, SiGe, SiC or SiO₂, and no other material's, passivant's or step's energy was checked. "}, {"for": ["H₂", "H₂O"], "about": "Plane-wave PAW DFT, with waves that fade out about a cutoff of 510 eV and end at 561, the one k-point (¼, ¼, ¼) and 0.01 eV of Gaussian smearing. A learned potential proposed each route, and r²SCAN and HSE06 each relaxed its ends and its elastic band, unless a member's note says otherwise. The other hybrids are single points on HSE06's path, and the other functionals on r²SCAN's. Each member has its own lowest route, so the partner atoms can differ, as well as what the series changes. A route has a start and an end. Each is this route's own local minimum, with the reactants or the products side by side, and their lowest form can lie well under it. Against 10 measured activation energies of H₂'s reaction with dangling bonds and of the H's loss, with zero-point terms, HSE06 was 0.35 eV off on average (16% of their size). That missed our marks, but beat predicting no change between like cases. The others' mean misses were: HISS 0.36 eV (17%), r²SCAN 0.39 eV (18%). At the Si and Ge of a channel, its barriers counted from H₂ in the gas were on average 0.33 eV too low (21%), and its energies to free an H atom 0.48 eV too high (18%). Some of the measured barriers count from H₂ dissolved in the oxide, which could move that first error by 0.1 eV (6%) either way. Those are all in Si, SiGe, SiC or SiO₂, and no other material's, passivant's or step's energy was checked. "}], "members": [{"member": "HF", "note": "In r²SCAN another route's start, with the reactants placed otherwise, lies 0.12 eV under this one's, so the barrier from there is that much higher. In r²SCAN another route's end, with the products placed otherwise, lies 0.56 eV under this one's, so the barrier from there is that much higher.", "HSE06": 0.65, "HISS": 0.73, "r²SCAN": 0.63, "r²SCAN+rVV10": 0.62, "RPBE": 0.56}, {"member": "H₂", "note": "In HSE06 the path passes a well of at least 0.67 eV, so it is more than one step, and only one of its tops was climbed. In r²SCAN the path passes a well of at least 0.85 eV, so it is more than one step, and only one of its tops was climbed.", "HSE06": 1.79, "HISS": 2.06, "r²SCAN": 1.68, "r²SCAN+rVV10": 1.67, "RPBE": 1.55}, {"member": "H₂O", "note": "The two paths differ in whether O166–Al183 changes, so some of the functionals' spread may come from that.", "HSE06": 0.81, "HISS": 0.96, "r²SCAN": 0.75, "r²SCAN+rVV10": 0.73, "RPBE": 0.66}], "agreement": {"margin": 0.05, "all methods": {"on_each_member's_sign": {"agree": 3, "disagree": 0}, "on_each_pair's_order": {"agree": 3, "disagree": 0}}, "HISS against HSE06": {"on_each_member's_sign": {"agree": 3, "disagree": 0}, "on_each_pair's_order": {"agree": 3, "disagree": 0}, "mean_difference": 0.167, "mean_absolute_difference_as_percent_of_the_mean_size": 15.4, "mean_absolute_difference_in_changes_between_members_as_percent_of_their_mean_size": 16.7}, "r²SCAN against HSE06": {"on_each_member's_sign": {"agree": 3, "disagree": 0}, "on_each_pair's_order": {"agree": 3, "disagree": 0}, "mean_difference": -0.0633, "mean_absolute_difference_as_percent_of_the_mean_size": 5.8, "mean_absolute_difference_in_changes_between_members_as_percent_of_their_mean_size": 7.9}, "r²SCAN+rVV10 against HSE06": {"on_each_member's_sign": {"agree": 3, "disagree": 0}, "on_each_pair's_order": {"agree": 3, "disagree": 0}, "mean_difference": -0.0767, "mean_absolute_difference_as_percent_of_the_mean_size": 7.1, "mean_absolute_difference_in_changes_between_members_as_percent_of_their_mean_size": 7.9}, "RPBE against HSE06": {"on_each_member's_sign": {"agree": 3, "disagree": 0}, "on_each_pair's_order": {"agree": 3, "disagree": 0}, "mean_difference": -0.16, "mean_absolute_difference_as_percent_of_the_mean_size": 14.8, "mean_absolute_difference_in_changes_between_members_as_percent_of_their_mean_size": 13.2}}}, {"quantity": "the reaction energy, in eV", "methods_and_checks": [{"for": ["HF"], "about": "Plane-wave PAW DFT, with waves that fade out about a cutoff of 510 eV and end at 561, the one k-point (¼, ¼, ¼) and 0.01 eV of Gaussian smearing. A learned potential proposed each route, and r²SCAN and HSE06 each relaxed its ends and its elastic band, unless a member's note says otherwise. The other hybrids are single points on HSE06's path, and the other functionals on r²SCAN's. Each member has its own lowest route, so the partner atoms can differ, as well as what the series changes. A route has a start and an end. Each is this route's own local minimum, with the reactants or the products side by side, and their lowest form can lie well under it. A site alone was relaxed once from the clean stack's structure, with no search for lower forms. Against 10 measured activation energies of H₂'s reaction with dangling bonds and of the H's loss, with zero-point terms, HSE06 was 0.35 eV off on average (16% of their size). That missed our marks, but beat predicting no change between like cases. The others' mean misses were: HISS 0.36 eV (17%), r²SCAN 0.39 eV (18%). At the Si and Ge of a channel, its barriers counted from H₂ in the gas were on average 0.33 eV too low (21%), and its energies to free an H atom 0.48 eV too high (18%). Some of the measured barriers count from H₂ dissolved in the oxide, which could move that first error by 0.1 eV (6%) either way. Those are all in Si, SiGe, SiC or SiO₂, and no other material's, passivant's or step's energy was checked. "}, {"for": ["H₂", "H₂O"], "about": "Plane-wave PAW DFT, with waves that fade out about a cutoff of 510 eV and end at 561, the one k-point (¼, ¼, ¼) and 0.01 eV of Gaussian smearing. A learned potential proposed each route, and r²SCAN and HSE06 each relaxed its ends and its elastic band, unless a member's note says otherwise. The other hybrids are single points on HSE06's path, and the other functionals on r²SCAN's. Each member has its own lowest route, so the partner atoms can differ, as well as what the series changes. A route has a start and an end. Each is this route's own local minimum, with the reactants or the products side by side, and their lowest form can lie well under it. Against 10 measured activation energies of H₂'s reaction with dangling bonds and of the H's loss, with zero-point terms, HSE06 was 0.35 eV off on average (16% of their size). That missed our marks, but beat predicting no change between like cases. The others' mean misses were: HISS 0.36 eV (17%), r²SCAN 0.39 eV (18%). At the Si and Ge of a channel, its barriers counted from H₂ in the gas were on average 0.33 eV too low (21%), and its energies to free an H atom 0.48 eV too high (18%). Some of the measured barriers count from H₂ dissolved in the oxide, which could move that first error by 0.1 eV (6%) either way. Those are all in Si, SiGe, SiC or SiO₂, and no other material's, passivant's or step's energy was checked. "}], "members": [{"member": "HF", "note": "In r²SCAN another route's start, with the reactants placed otherwise, lies 0.12 eV under this one's, so the barrier from there is that much higher. In r²SCAN another route's end, with the products placed otherwise, lies 0.56 eV under this one's, so the barrier from there is that much higher.", "HSE06": 0.74, "HISS": 0.8, "r²SCAN": 0.65, "r²SCAN+rVV10": 0.66, "RPBE": 0.62}, {"member": "H₂", "note": "In HSE06 the path passes a well of at least 0.67 eV, so it is more than one step, and only one of its tops was climbed. In r²SCAN the path passes a well of at least 0.85 eV, so it is more than one step, and only one of its tops was climbed.", "HSE06": 0.0, "HISS": 0.0, "r²SCAN": 0.0, "r²SCAN+rVV10": 0.0, "RPBE": 0.0}, {"member": "H₂O", "note": "The two paths differ in whether O166–Al183 changes, so some of the functionals' spread may come from that.", "HSE06": 0.95, "HISS": 0.99, "r²SCAN": 0.92, "r²SCAN+rVV10": 0.94, "RPBE": 0.97}], "agreement": {"margin": 0.05, "all methods": {"on_each_member's_sign": {"agree": 2, "disagree": 0, "too_close_to_tell": 1}, "on_each_pair's_order": {"agree": 3, "disagree": 0}}, "HISS against HSE06": {"on_each_member's_sign": {"agree": 2, "disagree": 0, "too_close_to_tell": 1}, "on_each_pair's_order": {"agree": 3, "disagree": 0}, "mean_difference": 0.0333, "mean_absolute_difference_as_percent_of_the_mean_size": 5.9, "mean_absolute_difference_in_changes_between_members_as_percent_of_their_mean_size": 6.3}, "r²SCAN against HSE06": {"on_each_member's_sign": {"agree": 2, "disagree": 0, "too_close_to_tell": 1}, "on_each_pair's_order": {"agree": 3, "disagree": 0}, "mean_difference": -0.04, "mean_absolute_difference_as_percent_of_the_mean_size": 7.1, "mean_absolute_difference_in_changes_between_members_as_percent_of_their_mean_size": 9.5}, "r²SCAN+rVV10 against HSE06": {"on_each_member's_sign": {"agree": 2, "disagree": 0, "too_close_to_tell": 1}, "on_each_pair's_order": {"agree": 3, "disagree": 0}, "mean_difference": -0.03, "mean_absolute_difference_as_percent_of_the_mean_size": 5.3, "mean_absolute_difference_in_changes_between_members_as_percent_of_their_mean_size": 8.4}, "RPBE against HSE06": {"on_each_member's_sign": {"agree": 2, "disagree": 0, "too_close_to_tell": 1}, "on_each_pair's_order": {"agree": 3, "disagree": 0}, "mean_difference": -0.0333, "mean_absolute_difference_as_percent_of_the_mean_size": 8.3, "mean_absolute_difference_in_changes_between_members_as_percent_of_their_mean_size": 14.7}}}, {"quantity": "the top's height over the separated reactants, with the site neutral, any molecule in the gas and any carrier at the band edge of Ge, in eV", "methods_and_checks": [{"for": ["HF"], "about": "Plane-wave PAW DFT, with waves that fade out about a cutoff of 510 eV and end at 561, the one k-point (¼, ¼, ¼) and 0.01 eV of Gaussian smearing. A learned potential proposed each route, and r²SCAN and HSE06 each relaxed its ends and its elastic band, unless a member's note says otherwise. The other hybrids are single points on HSE06's path, and the other functionals on r²SCAN's. Each member has its own lowest route, so the partner atoms can differ, as well as what the series changes. A route has a start and an end. Each is this route's own local minimum, with the reactants or the products side by side, and their lowest form can lie well under it. A site alone was relaxed once from the clean stack's structure, with no search for lower forms. Against 10 measured activation energies of H₂'s reaction with dangling bonds and of the H's loss, with zero-point terms, HSE06 was 0.35 eV off on average (16% of their size). That missed our marks, but beat predicting no change between like cases. The others' mean misses were: HISS 0.36 eV (17%), r²SCAN 0.39 eV (18%). At the Si and Ge of a channel, its barriers counted from H₂ in the gas were on average 0.33 eV too low (21%), and its energies to free an H atom 0.48 eV too high (18%). Some of the measured barriers count from H₂ dissolved in the oxide, which could move that first error by 0.1 eV (6%) either way. Those are all in Si, SiGe, SiC or SiO₂, and no other material's, passivant's or step's energy was checked. "}, {"for": ["H₂", "H₂O"], "about": "Plane-wave PAW DFT, with waves that fade out about a cutoff of 510 eV and end at 561, the one k-point (¼, ¼, ¼) and 0.01 eV of Gaussian smearing. A learned potential proposed each route, and r²SCAN and HSE06 each relaxed its ends and its elastic band, unless a member's note says otherwise. The other hybrids are single points on HSE06's path, and the other functionals on r²SCAN's. Each member has its own lowest route, so the partner atoms can differ, as well as what the series changes. A route has a start and an end. Each is this route's own local minimum, with the reactants or the products side by side, and their lowest form can lie well under it. Against 10 measured activation energies of H₂'s reaction with dangling bonds and of the H's loss, with zero-point terms, HSE06 was 0.35 eV off on average (16% of their size). That missed our marks, but beat predicting no change between like cases. The others' mean misses were: HISS 0.36 eV (17%), r²SCAN 0.39 eV (18%). At the Si and Ge of a channel, its barriers counted from H₂ in the gas were on average 0.33 eV too low (21%), and its energies to free an H atom 0.48 eV too high (18%). Some of the measured barriers count from H₂ dissolved in the oxide, which could move that first error by 0.1 eV (6%) either way. Those are all in Si, SiGe, SiC or SiO₂, and no other material's, passivant's or step's energy was checked. "}], "members": [{"member": "HF", "note": "In r²SCAN another route's start, with the reactants placed otherwise, lies 0.12 eV under this one's, so the barrier from there is that much higher. In r²SCAN another route's end, with the products placed otherwise, lies 0.56 eV under this one's, so the barrier from there is that much higher.", "HSE06": 1.74, "HISS": 1.79, "r²SCAN": 1.39, "r²SCAN+rVV10": 1.21, "RPBE": 1.99}, {"member": "H₂", "note": "In HSE06 the path passes a well of at least 0.67 eV, so it is more than one step, and only one of its tops was climbed. In r²SCAN the path passes a well of at least 0.85 eV, so it is more than one step, and only one of its tops was climbed.", "HSE06": 2.15, "HISS": 2.33, "r²SCAN": 1.97, "r²SCAN+rVV10": 1.85, "RPBE": 2.26}, {"member": "H₂O", "note": "The two paths differ in whether O166–Al183 changes, so some of the functionals' spread may come from that.", "HSE06": 2.24, "HISS": 2.33, "r²SCAN": 1.87, "r²SCAN+rVV10": 1.62, "RPBE": 2.62}], "agreement": {"margin": 0.05, "all methods": {"on_each_member's_sign": {"agree": 3, "disagree": 0}, "on_each_pair's_order": {"agree": 2, "disagree": 1}}, "HISS against HSE06": {"on_each_member's_sign": {"agree": 3, "disagree": 0}, "on_each_pair's_order": {"agree": 2, "disagree": 0, "too_close_to_tell": 1}, "mean_difference": 0.107, "mean_absolute_difference_as_percent_of_the_mean_size": 5.2, "mean_absolute_difference_in_changes_between_members_as_percent_of_their_mean_size": 26.0}, "r²SCAN against HSE06": {"on_each_member's_sign": {"agree": 3, "disagree": 0}, "on_each_pair's_order": {"agree": 2, "disagree": 1}, "mean_difference": -0.3, "mean_absolute_difference_as_percent_of_the_mean_size": 14.7, "mean_absolute_difference_in_changes_between_members_as_percent_of_their_mean_size": 38.0}, "r²SCAN+rVV10 against HSE06": {"on_each_member's_sign": {"agree": 3, "disagree": 0}, "on_each_pair's_order": {"agree": 2, "disagree": 1}, "mean_difference": -0.483, "mean_absolute_difference_as_percent_of_the_mean_size": 23.7, "mean_absolute_difference_in_changes_between_members_as_percent_of_their_mean_size": 64.0}, "RPBE against HSE06": {"on_each_member's_sign": {"agree": 3, "disagree": 0}, "on_each_pair's_order": {"agree": 3, "disagree": 0}, "mean_difference": 0.247, "mean_absolute_difference_as_percent_of_the_mean_size": 12.1, "mean_absolute_difference_in_changes_between_members_as_percent_of_their_mean_size": 54.0}}}]}